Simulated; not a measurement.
{"reaction": "Y(OAc)3 → Y(OAc)2 + OAc", "what": "Loss of OAc from tris(acetato)yttrium as a radical, in the gas", "ligands": {"OAc": "acetato"}, "about": "Each species is calculated as one uncharged molecule in vacuum, in its lowest form found, whatever its form in a real solid, liquid or vapour. Molecules are chosen to fill series, and some have never been made.", "series": ["Loss of OAc from M(OAc)3 as a radical, in the gas", "Loss of X from YX3 as a radical, in the gas"], "method": {"program": "The DFT code, in Gaussian basis sets, with all electrons and scalar relativity (X2C).", "structures": "Shapes, conformers and spins were searched with the learned potential OrbMol-v2. The lowest few of each spin were then relaxed in PBE0-D3(BJ), which also gave the harmonic vibrations. That used x2c-TZVPPall on C and H, and the energies' basis on other atoms.", "energies": "Single points on those structures, each with a search for lower electronic states, in x2c-TZVPPall (quadruple zeta from K on) with added diffuse functions, and with no counterpoise correction. Open shells are unrestricted, and so is a singlet where that lowers it. Each species has the spin that is lowest in ωB97M-V, which is the main method. ωB97M(2) is a double hybrid. Its second-order term can fail badly for a partly filled d shell, above all in the first row.", "CCSD(T)": "On restricted Hartree–Fock orbitals, in x2c-TZVPPall, plus MP2's change on going to x2c-QZVPPall with added diffuse functions. Hf to Hg instead have cc-pwCVTZ-PP and cc-pwCVQZ-PP, with core potentials. The valence is correlated, with any shells just under it, and the rest is frozen. It isn't extrapolated to a complete basis. Where CCSD(T)'s reference wasn't Hartree–Fock's lowest determinant, both runs of MP2 kept that reference, by maximum overlap. ", "thermal_terms": "An ideal gas at 1 bar, of rigid rotors with PBE0-D3(BJ)'s unscaled harmonic vibrations. The entropy of modes under about 100 cm⁻¹ is damped by Grimme's formula. Only one conformer counts, so entropies and free energies of floppy molecules are rough. All the methods share these terms, and the spin–orbit shift.", "charges_and_bond_orders": "Intrinsic charges and spin populations come from the DFT code's own form of intrinsic atomic orbitals, and bond orders are Wiberg–Mayer indices in similar orbitals.", "spin_orbit_coupling": "Its shift is that of self-consistent two-component PBE0, in a triple-zeta basis with spin–orbit core potentials on heavy atoms. A light degenerate radical has its first-order lowering instead, and a free F, Cl or Br atom has its hydride's shift plus that lowering (an atom's from the DFT code's built-in PBE atom)."}, "check_against_measurements": "This reaction counts as unchecked, as the check had too few cases like it. On 30 measured transition metals' bond enthalpies (nearly all to F, Cl or methyl, and none of them to Zr or Hf), ωB97M-V is off by a mean of 18 kJ/mol (4.8%), and passes the marks that were set beforehand.", "check_of_the_search": "Of 139 random reactions that were searched again, with 2.5 times the effort and other random starts, 0 of 263 species and 2 of 32 saddles came out over 4 kJ/mol lower. The largest fall in a barrier was 41 kJ/mol (13%). The reaction enthalpies moved by a mean of 0.1 kJ/mol (0.04%). That leaves out 1 whose repeat hadn't ended.", "doubts": ["Some of these results are doubtful; see the notes after them."], "products_less_reactants": {"enthalpy_at_298_K_kJ_per_mol": {"ωB97M-V": 606.7, "PBE0-D3(BJ)": 568.7, "r²SCAN-D4": 552.6, "ωB97M(2)": 596.8, "CCSD(T)": 605.3}, "agreement": "The 5 values agree on its sign. They span 54 kJ/mol, or 9% of ωB97M-V's.", "its_parts_kJ_per_mol": {"ωB97M-V electronic energy": 617.1, "spin–orbit shift": -0.1, "PBE0-D3(BJ) zero-point energy": -9.7, "heating to 298 K": -0.6}, "PBE0-D3(BJ)_entropy_at_298_K_J_per_mol_K": 182, "ωB97M-V_Gibbs_energy_at_1_bar_kJ_per_mol": {"298 K": 552, "500 K": 513, "700 K": 474}, "D3(BJ)_dispersion's_part_of_PBE0's_value_kJ_per_mol": 8.9}, "the_broken_bond_in_PBE0-D3(BJ)": {"ligand": "OAc", "binds": "by 2 of its 2 possible donor atoms", "distances_Å": {"Y–O": [2.282, 2.284]}, "sum_of_those_bonds'_orders": 0.77, "ligand's_intrinsic_charge_e": -0.53, "ligand's_Bader_charge_e": -0.77, "electronic_energy_to_part_the_unrelaxed_fragments_kJ_per_mol": 606, "their_relaxation_afterwards_kJ_per_mol": {"the rest": -14, "the ligand": -14}}, "ceilings_on_the_rate": {"method": "A rough ceiling, as no path was searched: the equilibrium constant, times the rate at which the two products would rejoin if every collision of hard spheres 5 Å across did so, and at most kT/h. A barrier to rejoining, a change of spin or the need to line up makes the real rate lower, perhaps by powers of ten. It's the forward rate alone, in the high-pressure limit, so a small molecule at a reactor's pressure can be far slower, and a surface far faster. The rates aren't checked against measurements, and an error of 10 kJ/mol changes one 8-fold at 300 °C. The methods share their entropies, whose error can be tenfold too, and isn't in the spread.", "200 °C": {"log10_of_the_rate_per_s": {"ωB97M-V": -47.5, "PBE0-D3(BJ)": -43.3, "r²SCAN-D4": -41.5, "ωB97M(2)": -46.4, "CCSD(T)": -47.3}, "spread_across_methods_in_powers_of_ten": 6.0, "in_ωB97M-V": {"set_by": "the products' parting", "ΔH_kJ_per_mol": 605, "log10_of_the_prefactor_of_exp(−ΔH/RT)_per_s": 19.3}}, "300 °C": {"log10_of_the_rate_per_s": {"ωB97M-V": -35.7, "PBE0-D3(BJ)": -32.3, "r²SCAN-D4": -30.8, "ωB97M(2)": -34.8, "CCSD(T)": -35.6}, "spread_across_methods_in_powers_of_ten": 4.9, "in_ωB97M-V": {"set_by": "the products' parting", "ΔH_kJ_per_mol": 604, "log10_of_the_prefactor_of_exp(−ΔH/RT)_per_s": 19.3}}, "400 °C": {"log10_of_the_rate_per_s": {"ωB97M-V": -27.5, "PBE0-D3(BJ)": -24.5, "r²SCAN-D4": -23.3, "ωB97M(2)": -26.7, "CCSD(T)": -27.4}, "spread_across_methods_in_powers_of_ten": 4.2, "in_ωB97M-V": {"set_by": "the products' parting", "ΔH_kJ_per_mol": 602, "log10_of_the_prefactor_of_exp(−ΔH/RT)_per_s": 19.2}}}, "species": [{"species": "Y(OAc)3", "name": "tris(acetato)yttrium", "formula": "C6H9O6Y", "spin": "singlet", "starts_relaxed": {"by the learned potential": 32, "by DFT, until clearly higher": 1}, "in_PBE0-D3(BJ)": {"bonds_to_the_centre": [{"ligand": "OAc", "count": 3, "binds": "by 2 of its 2 possible donor atoms", "distances_Å": {"Y–O": [2.282, 2.284]}, "sum_of_those_bonds'_orders": 0.77, "ligand's_intrinsic_charge_e": -0.53}], "angles_degrees": {"O–Y–O": [57, 100, 114, 141]}, "centre's_charge_e": {"intrinsic": 1.58, "Bader": 2.32}, "dipole_moment_D": 0.04, "highest_filled_level_eV": -8.39, "orbital_gap_eV": 7.95, "zero_point_energy_kJ_per_mol": 402.1, "entropy_at_298_K_J_per_mol_K": 552, "strongest_harmonic_infrared_bands_[cm⁻¹,km/mol]": [[329, 272], [706, 315], [1463, 187], [1515, 1050], [1592, 737]], "atoms_Å": "Y 0.000 0.000 0.000; O 1.099 -1.887 0.665; C 0.087 -2.285 1.317; C 0.151 -3.563 2.085; O -0.968 -1.582 1.332; H 0.608 -3.352 3.055; H 0.784 -4.282 1.568; H -0.847 -3.962 2.253; O 0.165 1.729 1.480; C 1.249 2.121 0.952; C 1.937 3.337 1.476; O 1.733 1.488 -0.034; H 1.472 4.213 1.017; H 2.991 3.327 1.210; H 1.800 3.414 2.552; O -0.221 -0.414 -2.232; C -1.350 0.164 -2.262; C -2.124 0.224 -3.536; O -1.826 0.668 -1.201; H -1.448 0.300 -4.386; H -2.831 1.049 -3.517; H -2.683 -0.710 -3.636"}}, {"species": "Y(OAc)2", "name": "bis(acetato)yttrium", "formula": "C4H6O4Y", "spin": "doublet", "⟨S²⟩_in_ωB97M-V": 0.751, "starts_relaxed": {"by the learned potential": 32, "by DFT, until clearly higher": 2}, "in_PBE0-D3(BJ)": {"bonds_to_the_centre": [{"ligand": "OAc", "count": 2, "binds": "by 2 of its 2 possible donor atoms", "distances_Å": {"Y–O": [2.264, 2.265]}, "sum_of_those_bonds'_orders": 0.8, "ligand's_intrinsic_charge_e": -0.52}], "angles_degrees": {"O–Y–O": [58, 113, 149]}, "centre's_charge_e": {"intrinsic": 1.04, "Bader": 1.62}, "centre's_intrinsic_spin_population": 0.99, "dipole_moment_D": 1.41, "highest_filled_level_eV": -3.81, "orbital_gap_eV": 2.72, "zero_point_energy_kJ_per_mol": 267.4, "entropy_at_298_K_J_per_mol_K": 448, "strongest_harmonic_infrared_bands_[cm⁻¹,km/mol]": [[701, 177], [1445, 135], [1461, 161], [1512, 682], [1565, 438]], "atoms_Å": "Y 0.000 0.000 0.000; O -0.793 -1.230 -1.728; C -1.890 -1.423 -1.117; C -2.970 -2.227 -1.759; O -2.053 -0.956 0.053; H -2.799 -3.278 -1.512; H -2.928 -2.124 -2.841; H -3.943 -1.939 -1.369; O 2.240 -0.193 0.271; C 2.124 -0.047 1.527; C 3.337 -0.067 2.395; O 0.972 0.083 2.045; H 3.545 -1.107 2.658; H 3.159 0.488 3.313; H 4.197 0.323 1.854"}}, {"species": "OAc", "name": "the neutral radical of the acetato ligand", "formula": "C2H3O2", "smiles": "CC([O])=O", "spin": "doublet", "⟨S²⟩_in_ωB97M-V": 0.757}], "notes_on_the_results": {"doubts": ["The DFT code warned of OAc in CCSD(T) (other roots, reference not lowest), so that method's value is less sure."]}, "run_times": ["search over shapes, conformers and spins, with the learned potential OrbMol-v2, 3 runs (7 to 22 atoms): 19 to 193 s each on 4 vCPUs (AMD EPYC).", "PBE0-D3(BJ) relaxations and vibrations, in the DFT code (22 atoms): 240 s on 16 vCPUs (AMD EPYC).", "single points in four functionals, with PBE0's charges and bond orders, in the DFT code (22 atoms): 152 s on 16 vCPUs (AMD EPYC).", "PBE0-D3(BJ) relaxations and vibrations, in the DFT code (15 atoms): 757 s on 8 vCPUs (AMD EPYC).", "single points in four functionals, with PBE0's charges and bond orders, in the DFT code (15 atoms): 364 s on 8 vCPUs (AMD EPYC).", "PBE0-D3(BJ) relaxations and vibrations, in the DFT code (7 atoms): 73 s on 4 vCPUs (AMD EPYC).", "single points in four functionals, with PBE0's charges and bond orders, in the DFT code (7 atoms): 21 s on 4 vCPUs (AMD EPYC).", "PBE0 single points without and with spin–orbit coupling, in the DFT code (22 atoms): 30 s on 8 vCPUs (AMD EPYC).", "CCSD(T) in a triple-zeta basis, and MP2 in a quadruple-zeta one, in the DFT code (22 atoms): 36 s on one H200.", "PBE0 single points without and with spin–orbit coupling, in the DFT code, 2 runs (7 to 15 atoms): 17 to 148 s each on 4 vCPUs (AMD EPYC).", "CCSD(T) in a triple-zeta basis, and MP2 in a quadruple-zeta one, in the DFT code, in which at least one calculation stopped for want of memory (15 atoms): 583 s on 16 vCPUs (Intel Xeon).", "CCSD(T) in a triple-zeta basis, and MP2 in a quadruple-zeta one, in the DFT code (15 atoms): 1,730 s on 32 vCPUs (AMD EPYC).", "CCSD(T) in a triple-zeta basis, and MP2 in a quadruple-zeta one, in the DFT code, 2 runs (7 atoms): 58 to 77 s each on 8 vCPUs (AMD EPYC, Intel Xeon).", "PBE0-D3(BJ) single points of the two unrelaxed fragments, in the DFT code (15 atoms): 24 s on 8 vCPUs (AMD EPYC)."]}